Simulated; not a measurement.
{"material": "MgAl₂S₄ on ZrSe₃", "family": "stacked monolayers of unlike semiconductors", "design": {"first": "ZrSe3", "second": "MgAl2S4"}, "what": "The band offsets of one monolayer on another. The barrier for an electron is the second sheet's conduction edge less the first's, and for a hole the first's valence edge less the second's. Where a sheet's two faces are of different elements, the one named last faces the other sheet. A polar sheet's free structure may be given either way up. No sheet's stability was tested. Structures are Cartesian, in Å.", "method": "Each free sheet is relaxed in r²SCAN+rVV10 within its structure type, after a rough relaxation in PBEsol. Its band edges against the vacuum are HSE06's, with r²SCAN's shift by spin–orbit coupling. A slightly strained common cell, relaxed in r²SCAN+rVV10, adds the dipole that joining makes. It stands for a twisted or incommensurate stack, on which the spacing and binding depend. The sheets' mixing of states and screening of each other are left out, as are excitons, and an alloy is one ordered cell. All is in VASP, without spin polarisation.", "check_against_measurements": {"summary": "No barrier for electrons was scored against a measurement in this family. Five between dichalcogenides of Mo, W or Pt were missed by 0.07 eV on average (Baranowski 2017, Li 2021, Catanzaro 2023, Zhao 2024, Zhang 2025). The one that was found for another sheet, from MoS₂ into BN, is converted from two measurements for holes that disagree (Xing 2020, Huberich 2026), and the calculation is 1.3 eV under their mean. The barrier for holes failed its check, mostly through doubtful measurements that it missed by up to 2.8 eV, as from WSe₂ into SnS₂ (Zribi 2019). It was 0.4 to 0.5 eV too small into BN from three dichalcogenides (Ulstrup 2019, Sushko 2020, Magorrian 2022), and 0.4 too large from MoSe₂ into PbI₂ (Xiao 2020). From WS₂ into GaS it is 0.97 eV, against 0.58 for stoichiometric GaS and 0.92 for a sulphur-poor film (Lu 2021). The least change below is a guess from those misses. No binding energy was checked.", "properties": {"barrier for electrons": {"bar": "unchecked", "least_change_taken_as_resolved": "0.6 eV"}}, "failed": {"barrier for holes": "an error in a change of 1.12 eV, against a bar of 0.35 and 1.07 for predicting no change, mostly through three doubtful measurements among nine"}}, "caution": "Some of these results are doubtful; see the notes after them.", "first": {"name": "ZrSe3", "formula": "ZrSe3", "structure_type": "chains of trigonal prisms, like ZrSe₃", "edges_against_the_facing_vacuum_eV": {"r2SCAN": {"valence": -5.631, "conduction": -4.781}, "HSE06": {"valence": -5.872, "conduction": -4.564}, "HSE06_with_spin_orbit_shift": {"valence": -5.779, "conduction": -4.558}}, "edges_in_this_cell's_zone": ["Γ", "0.58 Å⁻¹ from Γ"], "gap_eV": 1.222, "least_direct_gap_eV": 1.316, "vacuum_rise_from_far_to_facing_side_eV": 0.0, "before_relaxing": {"symbols": ["Zr", "Se", "Se", "Se", "Zr", "Se", "Se", "Se"], "cell": [[3.77, 0.0, 0.0], [0.0, 5.41, 0.0], [0.0, 0.0, 20.20238]], "positions": [[2.8275, 0.740069, 8.630233], [0.9425, 1.890623, 7.0], [2.8275, 3.430398, 9.604625], [0.9425, 4.950692, 7.056215], [0.9425, 3.436459, 11.572147], [0.9425, 0.74613, 10.597755], [2.8275, 2.285904, 13.20238], [2.8275, 4.635835, 13.146165]]}, "relaxed": {"symbols": ["Zr", "Se", "Se", "Se", "Zr", "Se", "Se", "Se"], "cell": [[3.763781, 0.0, 0.0], [0.0, 5.453173, 0.0], [0.0, 0.0, 20.240007]], "positions": [[2.822836, 0.739144, 8.64573], [0.940945, 1.901928, 7.0], [2.822836, 3.465939, 9.609542], [0.940945, 5.005818, 7.026639], [0.940945, 3.470714, 11.594277], [0.940945, 0.743919, 10.630465], [2.822836, 2.307929, 13.240007], [2.822836, 4.657212, 13.213368]]}}, "second": {"name": "MgAl2S4", "formula": "MgAl2S4", "structure_type": "octahedra between two planes of tetrahedra", "edges_against_the_facing_vacuum_eV": {"r2SCAN": {"valence": -5.553, "conduction": -3.004}, "HSE06": {"valence": -5.929, "conduction": -2.881}, "HSE06_with_spin_orbit_shift": {"valence": -5.899, "conduction": -2.881}}, "edges_in_this_cell's_zone": ["Γ", "M"], "gap_eV": 3.018, "least_direct_gap_eV": 3.237, "vacuum_rise_from_far_to_facing_side_eV": -0.0, "before_relaxing": {"symbols": ["Mg", "S", "Al", "S", "Al", "S", "S"], "cell": [[3.715232, 0.0, 0.0], [-1.857616, 3.217485, 0.0], [0.0, 0.0, 23.038373]], "positions": [[0.0, 0.0, 11.519186], [-0.0, 2.14499, 10.138035], [-0.0, 2.14499, 7.967679], [1.857616, 1.072495, 12.900337], [1.857616, 1.072495, 15.070693], [0.0, 0.0, 7.0], [0.0, 0.0, 16.038372]]}, "relaxed": {"symbols": ["Mg", "S", "Al", "S", "Al", "S", "S"], "cell": [[3.6778, 0.0, 0.0], [-1.8389, 3.185068, 0.0], [0.0, 0.0, 22.991426]], "positions": [[0.0, 0.0, 11.495713], [-0.0, 2.123379, 10.111002], [-0.0, 2.123379, 7.956874], [1.8389, 1.061689, 12.880424], [1.8389, 1.061689, 15.034552], [0.0, 0.0, 7.0], [0.0, 0.0, 15.991426]]}}, "alignment": "type I, with both carriers lowest in ZrSe₃", "barriers_from_first_into_second_eV": {"electron": 1.643, "hole": 0.153}, "stack": {"principal_strains": [[-0.0034, -0.0209], [0.0223, 0.0034]], "spacing_A": 3.536, "rigid_binding_meV_per_A2": 14.19, "rise_of_second_sheet_by_the_dipole_eV": -0.033, "before_relaxing": {"symbols": ["Zr", "Se", "Se", "Se", "Zr", "Se", "Se", "Se", "Zr", "Se", "Se", "Se", "Zr", "Se", "Se", "Se", "Zr", "Se", "Se", "Se", "Zr", "Se", "Se", "Se", "Zr", "Se", "Se", "Se", "Zr", "Se", "Se", "Se", "Zr", "Se", "Se", "Se", "Zr", "Se", "Se", "Se", "Zr", "Se", "Se", "Se", "Zr", "Se", "Se", "Se", "Mg", "S", "Al", "S", "Al", "S", "S", "Mg", "S", "Al", "S", "Al", "S", "S", "Mg", "S", "Al", "S", "Al", "S", "S", "Mg", "S", "Al", "S", "Al", "S", "S", "Mg", "S", "Al", "S", "Al", "S", "S", "Mg", "S", "Al", "S", "Al", "S", "S", "Mg", "S", "Al", "S", "Al", "S", "S", "Mg", "S", "Al", "S", "Al", "S", "S", "Mg", "S", "Al", "S", "Al", "S", "S", "Mg", "S", "Al", "S", "Al", "S", "S"], "cell": [[6.499299, 0.0, 0.0], [-0.216177, 18.488739, 0.0], [0.0, 0.0, 32.570433]], "positions": [[3.147093, 12.678518, 8.64573], [5.143878, 13.562185, 7.0], [5.331708, 11.137672, 9.609542], [1.131309, 11.808252, 7.026639], [-0.098564, 12.675702, 11.594277], [4.216121, 14.216548, 10.630465], [4.40395, 11.792035, 13.240007], [6.286115, 10.464512, 13.213368], [1.016689, 9.597061, 8.64573], [3.013474, 10.480729, 7.0], [3.201304, 8.056215, 9.609542], [5.500205, 8.726795, 7.026639], [4.270332, 9.594245, 11.594277], [2.085717, 11.135092, 10.630465], [2.273546, 8.710579, 13.240007], [4.155711, 7.383055, 13.213368], [5.385585, 6.515605, 8.64573], [0.88307, 7.399272, 7.0], [1.0709, 4.974758, 9.609542], [3.369801, 5.645339, 7.026639], [2.139928, 6.512789, 11.594277], [-0.044687, 8.053635, 10.630465], [0.143143, 5.629122, 13.240007], [2.025308, 4.301599, 13.213368], [3.255181, 3.434148, 8.64573], [5.251966, 4.317816, 7.0], [5.439796, 1.893302, 9.609542], [1.239397, 2.563882, 7.026639], [0.009525, 3.431332, 11.594277], [4.324209, 4.972178, 10.630465], [4.512038, 2.547665, 13.240007], [6.394203, 1.220142, 13.213368], [1.124778, 0.352691, 8.64573], [3.121562, 1.236359, 7.0], [3.093216, 17.300585, 9.609542], [5.392116, 17.971165, 7.026639], [4.37842, 0.349876, 11.594277], [2.193805, 1.890722, 10.630465], [2.165458, 17.954948, 13.240007], [4.047623, 16.627425, 13.213368], [5.277496, 15.759974, 8.64573], [0.774982, 16.643642, 7.0], [0.962812, 14.219128, 9.609542], [3.261713, 14.889708, 7.026639], [2.03184, 15.757159, 11.594277], [-0.152775, 17.298005, 10.630465], [0.035054, 14.873492, 13.240007], [1.917219, 13.545968, 13.213368], [3.365091, 16.809865, 21.07472], [4.469925, 14.960991, 22.459431], [4.469925, 14.960991, 24.613559], [2.303492, 14.960992, 19.690009], [2.303492, 14.960992, 17.535881], [3.365091, 16.809865, 25.570433], [3.365091, 16.809865, 16.579007], [0.137059, 14.960991, 21.07472], [1.241893, 13.112117, 22.459431], [1.241893, 13.112117, 24.613559], [5.574759, 13.112118, 19.690009], [5.574759, 13.112118, 17.535881], [0.137059, 14.960991, 25.570433], [0.137059, 14.960991, 16.579007], [3.408326, 13.112118, 21.07472], [4.51316, 11.263243, 22.459431], [4.51316, 11.263243, 24.613559], [2.346727, 11.263244, 19.690009], [2.346727, 11.263244, 17.535881], [3.408326, 13.112118, 25.570433], [3.408326, 13.112118, 16.579007], [0.180294, 11.263244, 21.07472], [1.285128, 9.414369, 22.459431], [1.285128, 9.414369, 24.613559], [5.617994, 9.41437, 19.690009], [5.617994, 9.41437, 17.535881], [0.180294, 11.263244, 25.570433], [0.180294, 11.263244, 16.579007], [3.451561, 9.41437, 21.07472], [4.556396, 7.565495, 22.459431], [4.556396, 7.565495, 24.613559], [2.389962, 7.565496, 19.690009], [2.389962, 7.565496, 17.535881], [3.451561, 9.41437, 25.570433], [3.451561, 9.41437, 16.579007], [0.223529, 7.565496, 21.07472], [1.328364, 5.716621, 22.459431], [1.328364, 5.716621, 24.613559], [5.661229, 5.716622, 19.690009], [5.661229, 5.716622, 17.535881], [0.223529, 7.565496, 25.570433], [0.223529, 7.565496, 16.579007], [3.494797, 5.716622, 21.07472], [4.599631, 3.867748, 22.459431], [4.599631, 3.867748, 24.613559], [2.433198, 3.867748, 19.690009], [2.433198, 3.867748, 17.535881], [3.494797, 5.716622, 25.570433], [3.494797, 5.716622, 16.579007], [0.266765, 3.867748, 21.07472], [1.371599, 2.018874, 22.459431], [1.371599, 2.018874, 24.613559], [5.704465, 2.018874, 19.690009], [5.704465, 2.018874, 17.535881], [0.266765, 3.867748, 25.570433], [0.266765, 3.867748, 16.579007], [3.538032, 2.018874, 21.07472], [4.642866, 0.17, 22.459431], [4.642866, 0.17, 24.613559], [2.476433, 0.17, 19.690009], [2.476433, 0.17, 17.535881], [3.538032, 2.018874, 25.570433], [3.538032, 2.018874, 16.579007], [0.31, 0.17, 21.07472], [1.198658, 16.809865, 22.459431], [1.198658, 16.809865, 24.613559], [5.531523, 16.809866, 19.690009], [5.531523, 16.809866, 17.535881], [0.31, 0.17, 25.570433], [0.31, 0.17, 16.579007]]}, "relaxed": {"symbols": ["Zr", "Se", "Se", "Se", "Zr", "Se", "Se", "Se", "Zr", "Se", "Se", "Se", "Zr", "Se", "Se", "Se", "Zr", "Se", "Se", "Se", "Zr", "Se", "Se", "Se", "Zr", "Se", "Se", "Se", "Zr", "Se", "Se", "Se", "Zr", "Se", "Se", "Se", "Zr", "Se", "Se", "Se", "Zr", "Se", "Se", "Se", "Zr", "Se", "Se", "Se", "Mg", "S", "Al", "S", "Al", "S", "S", "Mg", "S", "Al", "S", "Al", "S", "S", "Mg", "S", "Al", "S", "Al", "S", "S", "Mg", "S", "Al", "S", "Al", "S", "S", "Mg", "S", "Al", "S", "Al", "S", "S", "Mg", "S", "Al", "S", "Al", "S", "S", "Mg", "S", "Al", "S", "Al", "S", "S", "Mg", "S", "Al", "S", "Al", "S", "S", "Mg", "S", "Al", "S", "Al", "S", "S", "Mg", "S", "Al", "S", "Al", "S", "S"], "cell": [[6.499299, 0.0, 0.0], [-0.216177, 18.488739, 0.0], [0.0, 0.0, 32.742861]], "positions": [[3.146051, 12.676799, 8.645604], [5.173297, 13.55909, 7.00071], [5.327462, 11.135051, 9.639003], [1.105012, 11.805766, 7.023463], [-0.101243, 12.670601, 11.630843], [4.210914, 14.21163, 10.643667], [4.381594, 11.793463, 13.302407], [6.306753, 10.447522, 13.23994], [1.015694, 9.595278, 8.652077], [3.040881, 10.474822, 7.0], [3.199831, 8.053394, 9.644529], [5.475082, 8.726246, 7.025415], [4.261145, 9.594947, 11.637968], [2.08371, 11.135867, 10.64517], [2.235042, 8.71015, 13.289649], [4.180354, 7.391604, 13.275632], [5.385437, 6.514653, 8.650885], [0.911619, 7.395667, 7.00104], [1.074864, 4.979217, 9.642493], [3.345042, 5.644945, 7.024192], [2.139867, 6.512822, 11.645624], [-0.048593, 8.051087, 10.64658], [0.111302, 5.632749, 13.289658], [2.045768, 4.299249, 13.279962], [3.25614, 3.434075, 8.650976], [5.281046, 4.314301, 7.001493], [5.441644, 1.894286, 9.639806], [1.214998, 2.56487, 7.024643], [0.012878, 3.437223, 11.633372], [4.322829, 4.97368, 10.647146], [4.490423, 2.568436, 13.269051], [6.421042, 1.22801, 13.25417], [1.125388, 0.352952, 8.647915], [3.150762, 1.233781, 7.00012], [3.093079, 17.303184, 9.641988], [5.366993, 17.970296, 7.024571], [4.376389, 0.357303, 11.636883], [2.192785, 1.891324, 10.645206], [2.142116, 17.957847, 13.30836], [4.080347, 16.630256, 13.246614], [5.277498, 15.758972, 8.651853], [0.803193, 16.63901, 7.001081], [0.965722, 14.217713, 9.640191], [3.237492, 14.890153, 7.023903], [2.031925, 15.759393, 11.63609], [-0.152951, 17.301478, 10.644216], [-0.009898, 14.882062, 13.234974], [1.925643, 13.549081, 13.284686], [3.368874, 16.803222, 21.305628], [4.481933, 14.962341, 22.656164], [4.468583, 14.957333, 24.812206], [2.290087, 14.950822, 19.922702], [2.306642, 14.96255, 17.766893], [3.357715, 16.802917, 25.740435], [3.370257, 16.814349, 16.83426], [0.139552, 14.970101, 21.305493], [1.260763, 13.119094, 22.648822], [1.243572, 13.107615, 24.805382], [5.56533, 13.105689, 19.907502], [5.577408, 13.117231, 17.751331], [0.130306, 14.950471, 25.74199], [0.149071, 14.973225, 16.835154], [3.413285, 13.099526, 21.262809], [4.533814, 11.273686, 22.650016], [4.514268, 11.259888, 24.807747], [2.32992, 11.254054, 19.889862], [2.355108, 11.268733, 17.731398], [3.40326, 13.101915, 25.742861], [3.422493, 13.131938, 16.816289], [0.181325, 11.262531, 21.265869], [1.302215, 9.426743, 22.647364], [1.285345, 9.413182, 24.805092], [5.609972, 9.39646, 19.89742], [5.62555, 9.417586, 17.738175], [0.175708, 11.253649, 25.742221], [0.193622, 11.282372, 16.811267], [3.452596, 9.429149, 21.2659], [4.565024, 7.581582, 22.647569], [4.553788, 7.561429, 24.805216], [2.375623, 7.555513, 19.895506], [2.390731, 7.567127, 17.735609], [3.444772, 9.403781, 25.739008], [3.468636, 9.426095, 16.80029], [0.227692, 7.558847, 21.302571], [1.339887, 5.719039, 22.649314], [1.326584, 5.71315, 24.807803], [5.648394, 5.707657, 19.891857], [5.659019, 5.72098, 17.731885], [0.215555, 7.557823, 25.737298], [0.233249, 7.577199, 16.790879], [3.495497, 5.719457, 21.291879], [4.618253, 3.877812, 22.644056], [4.600912, 3.863409, 24.802226], [2.42051, 3.859793, 19.889812], [2.427071, 3.869114, 17.729721], [3.487744, 5.706881, 25.738093], [3.498632, 5.722447, 16.790737], [0.272388, 3.857825, 21.259941], [1.391959, 2.033574, 22.648658], [1.372764, 2.015309, 24.806973], [5.68473, 2.009815, 19.886401], [5.697666, 2.016052, 17.727315], [0.260689, 3.859039, 25.739588], [0.265519, 3.87045, 16.792112], [3.539317, 2.019115, 21.265498], [4.660159, 0.184958, 22.650924], [4.643334, 0.168535, 24.807288], [2.465094, 0.152227, 19.91111], [2.468632, 0.168028, 17.754174], [3.533256, 2.011037, 25.741794], [3.531033, 2.015458, 16.804652], [0.310525, 0.18557, 21.267188], [1.208677, 16.828725, 22.654875], [1.196462, 16.805549, 24.810344], [5.516919, 16.802055, 19.920629], [5.528979, 16.810087, 17.7651], [0.303402, 0.161097, 25.740563], [0.312418, 0.163596, 16.815806]]}}, "notes_on_the_results": {"warnings": ["One barrier is too near zero for this method to settle the type of alignment."]}, "run_times": ["r²SCAN+rVV10 relaxation of a free sheet in VASP, on 9×6 k-points (8 atoms): 1,345 s on 16 vCPUs (Intel Xeon).", "r²SCAN and HSE06 bands of a free sheet in VASP, on 12×10 k-points (8 atoms): 1,225 s on 60 vCPUs (Intel Xeon).", "r²SCAN bands of a free sheet with spin–orbit coupling in VASP, on 12×10 k-points (8 atoms): 183 s on 60 vCPUs (Intel Xeon).", "r²SCAN+rVV10 relaxation of a free sheet in VASP, on 9×9 k-points (7 atoms): 466 s on 16 vCPUs (AMD EPYC).", "r²SCAN and HSE06 bands of a free sheet in VASP, on 12×12 k-points (7 atoms): 626 s on 16 vCPUs (AMD EPYC).", "r²SCAN bands of a free sheet with spin–orbit coupling in VASP, on 24×24 k-points (7 atoms): 370 s on 16 vCPUs (AMD EPYC).", "r²SCAN+rVV10 search for the stack's spacing in VASP, on 4×2 k-points (118 atoms): 2,193 s on 60 vCPUs (Intel Xeon).", "r²SCAN+rVV10 relaxation of the stack in VASP, on 4×2 k-points, 2 runs (118 atoms): 3,558 to 3,951 s each on 60 vCPUs (AMD EPYC, Intel Xeon).", "r²SCAN+rVV10 energy and dipole of the stack in VASP, on 4×2 k-points (118 atoms): 2,447 s on 60 vCPUs (AMD EPYC).", "r²SCAN+rVV10 energy and dipole of the stack's lower sheet in VASP, on 4×2 k-points (48 atoms): 948 s on 60 vCPUs (AMD EPYC).", "r²SCAN+rVV10 energy and dipole of the stack's upper sheet in VASP, on 4×2 k-points (70 atoms): 1,229 s on 60 vCPUs (AMD EPYC)."]}